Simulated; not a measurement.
{"formula": "Rb2U(PO4)2", "space_group": "P-3", "property": "relaxed structure and formation energy", "method": {"name": "r²SCAN+U (U = 1 eV on uranium)", "program": "dft", "known_error": "On oxides and halides of Ce and uranium in our tests, it missed measured formation enthalpies by 0.04 eV per atom on average."}, "notes": ["A learned potential took the relaxation's first steps, and DFT finished it. No distortion of lower symmetry was looked for, except any that an order of spins or orbitals brings, so the crystal may be unstable against one.", "The values with spin–orbit coupling rest on a further run, with no atom moved and the spins started along c. All the others leave it out.", "The hull is built from a list of measured and predicted phases of these elements, in the same method. Most of those were relaxed by a learned potential and then loosely by DFT, which in a few left the potential's cell as it was.", "The energies of the metals with a U, and of O₂, F₂ and Cl₂, each have a shift that is fitted to measured formation enthalpies.", "A label such as O1 counts that element's sites, in the structure's order.", "Our list of phases has no other structure of this formula, so none was compared.", "The moments on uranium are the spins alone, without the orbital moment, which opposes the spin and is usually as large or larger. The real moments on uranium, and their order, may be quite different, or they may vanish.", "Uranium has no stable isotope, so this crystal is radioactive.", "The formation energy isn't corrected for spin–orbit coupling.", "In our tests on UO₂, CeO₂ and CeF₃, the gap in r²SCAN+U was about 1 to 3 eV too narrow (against the measured gaps in Chen and Kaltsoyannis, J. Phys. Chem. C 126, 11426, 2022; Lukens et al., Chemical Science, 2023; and Itoh et al., Journal of Luminescence, 2009).", "With spin–orbit coupling a gap in r²SCAN+U is usually too narrow, so it needn't be nearer the real one than the gap without.", "r²SCAN+U can choose the wrong magnetic order, or give one to a crystal that really has none."], "caution": "Some of these results are doubtful; see the notes after them.", "values": {"formation_energy_eV_per_atom": -2.848, "energy_above_hull_meV_per_atom": 0, "band_gap_eV": 1.96, "gap_is_direct": true, "least_direct_gap_eV": 1.96, "density_g_per_cm3": 4.14, "volume_Å3_per_atom": 18.47, "magnetic_order": "ferromagnetic", "kind_of_order_is_decided_in_this_method": false, "net_moment_μB_per_formula_unit": 2.0, "band_gap_with_spin_orbit_eV": 1.85, "dimensions_of_bonding": 3, "is_polar": false, "nearest_neighbours_Å": {"P–O": 1.51, "U–O": 2.26, "Rb–O": 2.79}, "neighbours": {"Rb": "7 O (1 at 2.79, 3 at 2.99 and 3 at 3.11 Å)", "U": "6 O at 2.26 Å [UO₆ octahedron]", "P": "4 O (1 at 1.51 and 3 at 1.55 Å)", "O1": "1 P at 1.51 Å and 4 Rb (1 at 2.79 and 3 at 3.11 Å)", "O2": "1 P at 1.55 Å, 1 U at 2.26 Å and 1 Rb at 2.99 Å"}, "shortest_distances_of_other_pairs_Å": {"Rb–P": 3.45}, "lowest_mixture_of_other_formulas": [{"formula": "Rb5P3O10", "space_group": "C2/c", "share_of_atoms": 0.462, "formation_energy_eV_per_atom": -2.515, "structure_is_by_analogy": true}, {"formula": "RbU2(PO4)3", "space_group": "R-3c", "share_of_atoms": 0.462, "formation_energy_eV_per_atom": -2.984, "structure_is_by_analogy": true}, {"formula": "UO2", "space_group": "Cmce", "share_of_atoms": 0.077, "formation_energy_eV_per_atom": -3.696, "structure_is_from": "our own calculations"}], "energy_above_that_mixture_meV_per_atom": -26}, "structure": {"cell": {"a": 5.388, "c": 9.553}, "sites": [["Rb", "2d", "1/3", "2/3", 0.3524], ["U", "1a", 0, 0, 0], ["P", "2d", "1/3", "2/3", 0.8028], ["O", "2d", "1/3", "2/3", 0.6446], ["O", "6g", 0.0932, 0.3749, 0.86]], "relaxed_in": "r²SCAN+U (U = 1 eV on uranium)", "before_relaxation": {"source": "a guess, made by putting other elements into another crystal's structure, and relaxing or resizing it with learned potentials", "space_group": "P-3", "cell": {"a": 5.398, "c": 9.486}, "sites": [["Rb", "2d", "1/3", "2/3", 0.3514], ["U", "1a", 0, 0, 0], ["P", "2d", "1/3", "2/3", 0.8019], ["O", "2d", "1/3", "2/3", 0.6428], ["O", "6g", 0.0984, 0.3743, 0.8593]]}}, "notes_on_the_results": {"notes": ["The lowest orders that were compared lie within 1 meV per magnetic atom of each other, so in this method the crystal would order only below about 10 K, if at all, unless other pairs of spins couple more strongly.", "Through its 6 O, U shares corners with 6 P. Through its 4 O, P shares corners with 3 U. That count leaves out Rb.", "The formation energy is relative to bcc Rb, uranium's fitted energy, black P (measured enthalpies usually start from red P or else from white P, which lies higher) and O₂'s fitted energy.", "The relaxed crystal is itself among the listed phases, one built by analogy with a form of Rb₂ZrP₂O₈.", "The magnetic order is undecided, since the lowest states are too close to rank with confidence.", "An order of the f orbitals strains the crystal by up to 0.9% and shifts atoms by up to 0.03 Å, which is averaged out in the structure that is given.", "Occupations of the f shells' natural orbitals, out of 1 for each spin, with U = 1 eV on uranium: U, majority 1.00, 0.99, 0.12, 0.11, 0.07, 0.04 × 2 and minority 0.09, 0.08 × 2, 0.04, 0.03 × 2, 0.00. These 5f orbitals are found without spin–orbit coupling, which would mix them, so the real states are combinations of them.", "The electrons with a U may settle in several states, and this is the lowest that a search found in this cell. The orbitals with a U have less symmetry than the starting structure, and the atoms were free to follow.", "The band gap is direct, at L. Both edges of the gap belong to the majority spin. The conduction bands are as low at M, to within 0.01 eV."]}, "run_times": {"relaxation_and_ground_state": ["The learned potential PET-OMat, first guess at the structure, which DFT may not use (13 atoms): 13 s on 4 vCPUs (AMD EPYC).", "r²SCAN+U single point, 16 runs (13 atoms): from 14 s (32 k-points, light settings) to 6.3 min (48 k-points, spin-polarised) on 4 vCPUs (Intel Xeon), summing to 32 min.", "r²SCAN+U single point, 9 runs (spin-polarised): from 16 s (26 atoms, 16 k-points, light settings) to 54 s (13 atoms, 60 k-points) on 16 vCPUs (Intel Xeon), summing to 3.8 min.", "r²SCAN+U search for the lowest filling of the orbitals, 3 runs (13 atoms, 12 k-points, spin-polarised, light settings): 23 s to 4.7 min each on 4 vCPUs (Intel Xeon), summing to 6.0 min.", "r²SCAN+U relaxation, 5 runs (spin-polarised): from 74 s (13 atoms, 48 k-points, 9 steps) to 2.8 min (13 atoms, 60 k-points, 11 steps) on 16 vCPUs, summing to 9.6 min.", "r²SCAN+U single point with band energies, 3 runs (13 atoms, spin-polarised): from 20 s (32 k-points, bands at 14 k-points) to 51 s (168 k-points, bands at 133 k-points) on 16 vCPUs (Intel Xeon), summing to 1.9 min.", "r²SCAN+U+SOC single point with band energies, 2 runs (13 atoms, 32 k-points): 2.9 min (bands at 14 k-points) and 13 min (with a search for the band edges over many further k-points) on 16 vCPUs (Intel Xeon).", "Together these used 11 vCPU-hours."]}}